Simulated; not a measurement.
{"series": "Core levels after adsorption of HfCp2Cl2 on hydroxylated crystalline oxides", "what_changes": "the oxide", "about": "These values are gathered from the members' own records, and the series may have further members that aren't given here. A pair of members is compared in the methods that have both. The methods disagree on it if two put it in opposite orders, each by more than any stated margin, and it's otherwise too close to tell if one is within that margin. Signs are counted likewise. A percentage is null where the mean size is within the margin. Agreement between methods doesn't show that they're right.", "quantities": [{"quantity": "Hf 4f7/2 binding energy from the clean face's vacuum level, in eV", "methods_and_checks": ["Plane-wave PAW DFT in VASP 6.6.1, as the difference of total energies with and without a core hole, corrected on a surface for the hole's periodic images. Each functional takes the same structure, which r²SCAN+rVV10 in our DFT code relaxed, mostly from a learned potential's proposal. Each element's binding energies are tied to one measured line, so the functionals' agreement on their size shows little, and it's their changes between members that test them. The runs have a frozen core, and on our test molecules r²SCAN's 2p shifts of Al, Si, P and S were on average 6 to 7% larger than all-electron PySCF's, by up to 0.6 eV, and some metals' were off by as large a share or more. A small shift whose initial- and final-state parts nearly cancel can be off by a larger one. A member with unlike atoms of an element gives the sort that its note names. Unless the quantity names an element, that atom can be of another element from one member to the next, as the one that binds comes first. Outside metals each face has its own zero, its vacuum level, so a change of binding energy between faces includes that of their potentials, and spectra wouldn't show it as it stands. Members can differ in their site and coverage, and their own records have the known errors."], "members": [{"member": "α-cristobalite SiO₂(101) with 4.9 single silanols per nm²", "note": "4f7/2 of Hf in HfCp2Cl2 (which has no bond to the surface), bonded to 2 Cl and 10 C; its sort is unchecked against measurements", "r²SCAN": 22.28, "HSE06": 22.15, "PBEsol": 22.0}, {"member": "hydroxylated monoclinic ZrO₂(-111), with 4.5 bridging OH per nm²", "note": "4f7/2 of Hf in HfCp2Cl2, bonded to 6 C and 2 Cl, and to 2 O of the surface; its own record has a doubt; its sort is unchecked against measurements", "r²SCAN": 21.24, "HSE06": 21.18, "PBEsol": 20.93}, {"member": "hydroxylated monoclinic HfO₂(-111), with 2.3 terminal OH and 2.3 bridging OH per nm²", "note": "4f7/2 of Hf in HfCp2Cl2, bonded to 10 C and 2 Cl, and to O of the surface; its sort is unchecked against measurements", "r²SCAN": 21.64, "HSE06": 21.56, "PBEsol": 21.31}], "agreement": {"margin": 0.1, "all methods": {"on_each_member's_sign": {"agree": 3, "disagree": 0}, "on_each_pair's_order": {"agree": 3, "disagree": 0}}, "HSE06 against r²SCAN": {"on_each_member's_sign": {"agree": 3, "disagree": 0}, "on_each_pair's_order": {"agree": 3, "disagree": 0}, "mean_difference": -0.09, "mean_absolute_difference_as_percent_of_the_mean_size": 0.4, "mean_absolute_difference_in_changes_between_members_as_percent_of_their_mean_size": 6.7}, "PBEsol against r²SCAN": {"on_each_member's_sign": {"agree": 3, "disagree": 0}, "on_each_pair's_order": {"agree": 3, "disagree": 0}, "mean_difference": -0.307, "mean_absolute_difference_as_percent_of_the_mean_size": 1.4, "mean_absolute_difference_in_changes_between_members_as_percent_of_their_mean_size": 4.8}}}, {"quantity": "shift from free HfCp2Cl2's Hf bonded to 2 Cl and 10 C, in eV", "methods_and_checks": ["Plane-wave PAW DFT in VASP 6.6.1, as the difference of total energies with and without a core hole, corrected on a surface for the hole's periodic images. Each functional takes the same structure, which r²SCAN+rVV10 in our DFT code relaxed, mostly from a learned potential's proposal. Each element's binding energies are tied to one measured line, so the functionals' agreement on their size shows little, and it's their changes between members that test them. The runs have a frozen core, and on our test molecules r²SCAN's 2p shifts of Al, Si, P and S were on average 6 to 7% larger than all-electron PySCF's, by up to 0.6 eV, and some metals' were off by as large a share or more. A small shift whose initial- and final-state parts nearly cancel can be off by a larger one. A member with unlike atoms of an element gives the sort that its note names. Unless the quantity names an element, that atom can be of another element from one member to the next, as the one that binds comes first. Outside metals each face has its own zero, its vacuum level, so a change of binding energy between faces includes that of their potentials, and spectra wouldn't show it as it stands. Members can differ in their site and coverage, and their own records have the known errors."], "members": [{"member": "α-cristobalite SiO₂(101) with 4.9 single silanols per nm²", "note": "4f7/2 of Hf in HfCp2Cl2 (which has no bond to the surface), bonded to 2 Cl and 10 C; counted from free HfCp2Cl2's Hf bonded to 2 Cl and 10 C; its sort is unchecked against measurements", "r²SCAN": 0.07, "HSE06": 0.07, "PBEsol": 0.05}, {"member": "hydroxylated monoclinic ZrO₂(-111), with 4.5 bridging OH per nm²", "note": "4f7/2 of Hf in HfCp2Cl2, bonded to 6 C and 2 Cl, and to 2 O of the surface; counted from free HfCp2Cl2's Hf bonded to 2 Cl and 10 C; its own record has a doubt; its sort is unchecked against measurements", "r²SCAN": -0.97, "HSE06": -0.9, "PBEsol": -1.02}, {"member": "hydroxylated monoclinic HfO₂(-111), with 2.3 terminal OH and 2.3 bridging OH per nm²", "note": "4f7/2 of Hf in HfCp2Cl2, bonded to 10 C and 2 Cl, and to O of the surface; counted from free HfCp2Cl2's Hf bonded to 2 Cl and 10 C; its sort is unchecked against measurements", "r²SCAN": -0.57, "HSE06": -0.52, "PBEsol": -0.64}], "agreement": {"margin": 0.1, "all methods": {"on_each_member's_sign": {"agree": 2, "disagree": 0, "too_close_to_tell": 1}, "on_each_pair's_order": {"agree": 3, "disagree": 0}}, "HSE06 against r²SCAN": {"on_each_member's_sign": {"agree": 2, "disagree": 0, "too_close_to_tell": 1}, "on_each_pair's_order": {"agree": 3, "disagree": 0}, "mean_difference": 0.04, "mean_absolute_difference_as_percent_of_the_mean_size": 7.5, "mean_absolute_difference_in_changes_between_members_as_percent_of_their_mean_size": 6.7}, "PBEsol against r²SCAN": {"on_each_member's_sign": {"agree": 2, "disagree": 0, "too_close_to_tell": 1}, "on_each_pair's_order": {"agree": 3, "disagree": 0}, "mean_difference": -0.0467, "mean_absolute_difference_as_percent_of_the_mean_size": 8.7, "mean_absolute_difference_in_changes_between_members_as_percent_of_their_mean_size": 4.8}}}, {"quantity": "Cl 2p3/2 binding energy from the clean face's vacuum level, in eV", "methods_and_checks": ["Plane-wave PAW DFT in VASP 6.6.1, as the difference of total energies with and without a core hole, corrected on a surface for the hole's periodic images. Each functional takes the same structure, which r²SCAN+rVV10 in our DFT code relaxed, mostly from a learned potential's proposal. Each element's binding energies are tied to one measured line, so the functionals' agreement on their size shows little, and it's their changes between members that test them. The runs have a frozen core, and on our test molecules r²SCAN's 2p shifts of Al, Si, P and S were on average 6 to 7% larger than all-electron PySCF's, by up to 0.6 eV, and some metals' were off by as large a share or more. A small shift whose initial- and final-state parts nearly cancel can be off by a larger one. A member with unlike atoms of an element gives the sort that its note names. Unless the quantity names an element, that atom can be of another element from one member to the next, as the one that binds comes first. Outside metals each face has its own zero, its vacuum level, so a change of binding energy between faces includes that of their potentials, and spectra wouldn't show it as it stands. Members can differ in their site and coverage, and their own records have the known errors."], "members": [{"member": "α-cristobalite SiO₂(101) with 4.9 single silanols per nm²", "note": "2p3/2 of Cl in HfCp2Cl2 (which has no bond to the surface), bonded to Hf; its sort is unchecked against measurements", "r²SCAN": 204.27, "HSE06": 204.25, "PBEsol": 204.34}, {"member": "hydroxylated monoclinic ZrO₂(-111), with 4.5 bridging OH per nm²", "note": "2p3/2 of Cl in HfCp2Cl2, bonded to Hf, and to Zr of the surface; its own record has a doubt; its sort is unchecked against measurements", "r²SCAN": 203.45, "HSE06": 203.46, "PBEsol": 203.49}, {"member": "hydroxylated monoclinic HfO₂(-111), with 2.3 terminal OH and 2.3 bridging OH per nm²", "note": "2p3/2 of Cl in HfCp2Cl2, bonded to Hf, and to Hf of the surface; its sort is unchecked against measurements", "r²SCAN": 203.42, "HSE06": 203.42, "PBEsol": 203.47}], "agreement": {"margin": 0.1, "all methods": {"on_each_member's_sign": {"agree": 3, "disagree": 0}, "on_each_pair's_order": {"agree": 2, "disagree": 0, "too_close_to_tell": 1}}, "HSE06 against r²SCAN": {"on_each_member's_sign": {"agree": 3, "disagree": 0}, "on_each_pair's_order": {"agree": 2, "disagree": 0, "too_close_to_tell": 1}, "mean_difference": -0.00333, "mean_absolute_difference_as_percent_of_the_mean_size": 0.0, "mean_absolute_difference_in_changes_between_members_as_percent_of_their_mean_size": 3.5}, "PBEsol against r²SCAN": {"on_each_member's_sign": {"agree": 3, "disagree": 0}, "on_each_pair's_order": {"agree": 2, "disagree": 0, "too_close_to_tell": 1}, "mean_difference": 0.0533, "mean_absolute_difference_as_percent_of_the_mean_size": 0.0, "mean_absolute_difference_in_changes_between_members_as_percent_of_their_mean_size": 3.5}}}, {"quantity": "shift from free HfCp2Cl2's Cl bonded to Hf, in eV", "methods_and_checks": ["Plane-wave PAW DFT in VASP 6.6.1, as the difference of total energies with and without a core hole, corrected on a surface for the hole's periodic images. Each functional takes the same structure, which r²SCAN+rVV10 in our DFT code relaxed, mostly from a learned potential's proposal. Each element's binding energies are tied to one measured line, so the functionals' agreement on their size shows little, and it's their changes between members that test them. The runs have a frozen core, and on our test molecules r²SCAN's 2p shifts of Al, Si, P and S were on average 6 to 7% larger than all-electron PySCF's, by up to 0.6 eV, and some metals' were off by as large a share or more. A small shift whose initial- and final-state parts nearly cancel can be off by a larger one. A member with unlike atoms of an element gives the sort that its note names. Unless the quantity names an element, that atom can be of another element from one member to the next, as the one that binds comes first. Outside metals each face has its own zero, its vacuum level, so a change of binding energy between faces includes that of their potentials, and spectra wouldn't show it as it stands. Members can differ in their site and coverage, and their own records have the known errors."], "members": [{"member": "α-cristobalite SiO₂(101) with 4.9 single silanols per nm²", "note": "2p3/2 of Cl in HfCp2Cl2 (which has no bond to the surface), bonded to Hf; counted from free HfCp2Cl2's Cl bonded to Hf; its sort is unchecked against measurements", "r²SCAN": 0.08, "HSE06": 0.07, "PBEsol": 0.06}, {"member": "hydroxylated monoclinic ZrO₂(-111), with 4.5 bridging OH per nm²", "note": "2p3/2 of Cl in HfCp2Cl2, bonded to Hf, and to Zr of the surface; counted from free HfCp2Cl2's Cl bonded to Hf; its own record has a doubt; its sort is unchecked against measurements", "r²SCAN": -0.74, "HSE06": -0.71, "PBEsol": -0.79}, {"member": "hydroxylated monoclinic HfO₂(-111), with 2.3 terminal OH and 2.3 bridging OH per nm²", "note": "2p3/2 of Cl in HfCp2Cl2, bonded to Hf, and to Hf of the surface; counted from free HfCp2Cl2's Cl bonded to Hf; its sort is unchecked against measurements", "r²SCAN": -0.77, "HSE06": -0.75, "PBEsol": -0.81}], "agreement": {"margin": 0.1, "all methods": {"on_each_member's_sign": {"agree": 2, "disagree": 0, "too_close_to_tell": 1}, "on_each_pair's_order": {"agree": 2, "disagree": 0, "too_close_to_tell": 1}}, "HSE06 against r²SCAN": {"on_each_member's_sign": {"agree": 2, "disagree": 0, "too_close_to_tell": 1}, "on_each_pair's_order": {"agree": 2, "disagree": 0, "too_close_to_tell": 1}, "mean_difference": 0.0133, "mean_absolute_difference_as_percent_of_the_mean_size": 3.8, "mean_absolute_difference_in_changes_between_members_as_percent_of_their_mean_size": 4.7}, "PBEsol against r²SCAN": {"on_each_member's_sign": {"agree": 2, "disagree": 0, "too_close_to_tell": 1}, "on_each_pair's_order": {"agree": 2, "disagree": 0, "too_close_to_tell": 1}, "mean_difference": -0.0367, "mean_absolute_difference_as_percent_of_the_mean_size": 6.9, "mean_absolute_difference_in_changes_between_members_as_percent_of_their_mean_size": 3.5}}}, {"quantity": "C 1s binding energy from the clean face's vacuum level, in eV", "methods_and_checks": ["Plane-wave PAW DFT in VASP 6.6.1, as the difference of total energies with and without a core hole, corrected on a surface for the hole's periodic images. Each functional takes the same structure, which r²SCAN+rVV10 in our DFT code relaxed, mostly from a learned potential's proposal. Each element's binding energies are tied to one measured line, so the functionals' agreement on their size shows little, and it's their changes between members that test them. The runs have a frozen core, and on our test molecules r²SCAN's 2p shifts of Al, Si, P and S were on average 6 to 7% larger than all-electron PySCF's, by up to 0.6 eV, and some metals' were off by as large a share or more. A small shift whose initial- and final-state parts nearly cancel can be off by a larger one. A member with unlike atoms of an element gives the sort that its note names. Unless the quantity names an element, that atom can be of another element from one member to the next, as the one that binds comes first. Outside metals each face has its own zero, its vacuum level, so a change of binding energy between faces includes that of their potentials, and spectra wouldn't show it as it stands. Members can differ in their site and coverage, and their own records have the known errors."], "members": [{"member": "α-cristobalite SiO₂(101) with 4.9 single silanols per nm²", "note": "1s of C in HfCp2Cl2 (which has no bond to the surface), bonded to H, 2 C and Hf; its sort is unchecked against measurements", "r²SCAN": 290.51, "HSE06": 290.58, "PBEsol": 290.57}, {"member": "hydroxylated monoclinic ZrO₂(-111), with 4.5 bridging OH per nm²", "note": "1s of C in HfCp2Cl2, bonded to H, 2 C and Hf; the mean of 1 at 288.12 and 5 at 289.22 in r²SCAN; its own record has a doubt; its sort is unchecked against measurements", "r²SCAN": 289.03, "HSE06": 289.11, "PBEsol": 289.11}, {"member": "hydroxylated monoclinic HfO₂(-111), with 2.3 terminal OH and 2.3 bridging OH per nm²", "note": "1s of C in HfCp2Cl2, bonded to H, 2 C and Hf; its sort is unchecked against measurements", "r²SCAN": 289.61, "HSE06": 289.7, "PBEsol": 289.66}], "agreement": {"margin": 0.1, "all methods": {"on_each_member's_sign": {"agree": 3, "disagree": 0}, "on_each_pair's_order": {"agree": 3, "disagree": 0}}, "HSE06 against r²SCAN": {"on_each_member's_sign": {"agree": 3, "disagree": 0}, "on_each_pair's_order": {"agree": 3, "disagree": 0}, "mean_difference": 0.08, "mean_absolute_difference_as_percent_of_the_mean_size": 0.0, "mean_absolute_difference_in_changes_between_members_as_percent_of_their_mean_size": 1.4}, "PBEsol against r²SCAN": {"on_each_member's_sign": {"agree": 3, "disagree": 0}, "on_each_pair's_order": {"agree": 3, "disagree": 0}, "mean_difference": 0.0633, "mean_absolute_difference_as_percent_of_the_mean_size": 0.0, "mean_absolute_difference_in_changes_between_members_as_percent_of_their_mean_size": 2.0}}}, {"quantity": "shift from free HfCp2Cl2's C bonded to H, 2 C and Hf, in eV", "methods_and_checks": ["Plane-wave PAW DFT in VASP 6.6.1, as the difference of total energies with and without a core hole, corrected on a surface for the hole's periodic images. Each functional takes the same structure, which r²SCAN+rVV10 in our DFT code relaxed, mostly from a learned potential's proposal. Each element's binding energies are tied to one measured line, so the functionals' agreement on their size shows little, and it's their changes between members that test them. The runs have a frozen core, and on our test molecules r²SCAN's 2p shifts of Al, Si, P and S were on average 6 to 7% larger than all-electron PySCF's, by up to 0.6 eV, and some metals' were off by as large a share or more. A small shift whose initial- and final-state parts nearly cancel can be off by a larger one. A member with unlike atoms of an element gives the sort that its note names. Unless the quantity names an element, that atom can be of another element from one member to the next, as the one that binds comes first. Outside metals each face has its own zero, its vacuum level, so a change of binding energy between faces includes that of their potentials, and spectra wouldn't show it as it stands. Members can differ in their site and coverage, and their own records have the known errors."], "members": [{"member": "α-cristobalite SiO₂(101) with 4.9 single silanols per nm²", "note": "1s of C in HfCp2Cl2 (which has no bond to the surface), bonded to H, 2 C and Hf; counted from free HfCp2Cl2's C bonded to H, 2 C and Hf; its sort is unchecked against measurements", "r²SCAN": -0.03, "HSE06": -0.03, "PBEsol": -0.05}, {"member": "hydroxylated monoclinic ZrO₂(-111), with 4.5 bridging OH per nm²", "note": "1s of C in HfCp2Cl2, bonded to H, 2 C and Hf; the mean of 1 at -2.42 and 5 at -1.32 in r²SCAN; counted from free HfCp2Cl2's C bonded to H, 2 C and Hf; its own record has a doubt; its sort is unchecked against measurements", "r²SCAN": -1.5, "HSE06": -1.5, "PBEsol": -1.51}, {"member": "hydroxylated monoclinic HfO₂(-111), with 2.3 terminal OH and 2.3 bridging OH per nm²", "note": "1s of C in HfCp2Cl2, bonded to H, 2 C and Hf; counted from free HfCp2Cl2's C bonded to H, 2 C and Hf; its sort is unchecked against measurements", "r²SCAN": -0.93, "HSE06": -0.91, "PBEsol": -0.96}], "agreement": {"margin": 0.1, "all methods": {"on_each_member's_sign": {"agree": 2, "disagree": 0, "too_close_to_tell": 1}, "on_each_pair's_order": {"agree": 3, "disagree": 0}}, "HSE06 against r²SCAN": {"on_each_member's_sign": {"agree": 2, "disagree": 0, "too_close_to_tell": 1}, "on_each_pair's_order": {"agree": 3, "disagree": 0}, "mean_difference": 0.00667, "mean_absolute_difference_as_percent_of_the_mean_size": 0.8, "mean_absolute_difference_in_changes_between_members_as_percent_of_their_mean_size": 1.4}, "PBEsol against r²SCAN": {"on_each_member's_sign": {"agree": 2, "disagree": 0, "too_close_to_tell": 1}, "on_each_pair's_order": {"agree": 3, "disagree": 0}, "mean_difference": -0.02, "mean_absolute_difference_as_percent_of_the_mean_size": 2.4, "mean_absolute_difference_in_changes_between_members_as_percent_of_their_mean_size": 1.4}}}, {"quantity": "shift from the substrate's own line, of a surface atom that the species has changed, in eV", "methods_and_checks": ["Plane-wave PAW DFT in VASP 6.6.1, as the difference of total energies with and without a core hole, corrected on a surface for the hole's periodic images. Each functional takes the same structure, which r²SCAN+rVV10 in our DFT code relaxed, mostly from a learned potential's proposal. Each element's binding energies are tied to one measured line, so the functionals' agreement on their size shows little, and it's their changes between members that test them. The runs have a frozen core, and on our test molecules r²SCAN's 2p shifts of Al, Si, P and S were on average 6 to 7% larger than all-electron PySCF's, by up to 0.6 eV, and some metals' were off by as large a share or more. A small shift whose initial- and final-state parts nearly cancel can be off by a larger one. A member with unlike atoms of an element gives the sort that its note names. Unless the quantity names an element, that atom can be of another element from one member to the next, as the one that binds comes first. Outside metals each face has its own zero, its vacuum level, so a change of binding energy between faces includes that of their potentials, and spectra wouldn't show it as it stands. Members can differ in their site and coverage, and their own records have the known errors."], "members": [{"member": "hydroxylated monoclinic ZrO₂(-111), with 4.5 bridging OH per nm²", "note": "3d5/2 of surface Zr bonded to 6 O, and to Cl of the species; its own record has a doubt; its sort is unchecked against measurements", "r²SCAN": 0.09, "HSE06": 0.1, "PBEsol": 0.09}, {"member": "hydroxylated monoclinic HfO₂(-111), with 2.3 terminal OH and 2.3 bridging OH per nm²", "note": "4f7/2 of surface Hf bonded to 6 O, and to Cl of the species; its sort is unchecked against measurements", "r²SCAN": 0.15, "HSE06": 0.17, "PBEsol": 0.12}], "agreement": {"margin": 0.1, "all methods": {"on_each_member's_sign": {"agree": 1, "disagree": 0, "too_close_to_tell": 1}, "on_each_pair's_order": {"agree": 0, "disagree": 0, "too_close_to_tell": 1}}, "HSE06 against r²SCAN": {"on_each_member's_sign": {"agree": 1, "disagree": 0, "too_close_to_tell": 1}, "on_each_pair's_order": {"agree": 0, "disagree": 0, "too_close_to_tell": 1}, "mean_difference": 0.015, "mean_absolute_difference_as_percent_of_the_mean_size": 12.5, "mean_absolute_difference_in_changes_between_members_as_percent_of_their_mean_size": null}, "PBEsol against r²SCAN": {"on_each_member's_sign": {"agree": 1, "disagree": 0, "too_close_to_tell": 1}, "on_each_pair's_order": {"agree": 0, "disagree": 0, "too_close_to_tell": 1}, "mean_difference": -0.015, "mean_absolute_difference_as_percent_of_the_mean_size": 12.5, "mean_absolute_difference_in_changes_between_members_as_percent_of_their_mean_size": null}}}]}